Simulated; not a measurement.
{"formula": "KAgFeCl5", "space_group": "C2/c", "property": "electric field gradients and quadrupole couplings", "method": {"name": "r²SCAN+U+rVV10 (U = 2.5 eV on Fe)", "program": "dft", "known_error": "In our tests on 74 crystals, none a known magnet or with a U, 83 quadrupole couplings lay typically 10% from the measured ones, but small ones can be far off, and in four salts with nearly degenerate d orbitals Fe's Mössbauer splittings were mostly 1.6 to 3 times too large."}, "notes": ["The gradients are for atoms at rest. Vzz is the tensor's principal value of largest size. A coupling is the size of eQVzz/h, for the isotope's tabulated quadrupole moment Q (Stone, IAEA, INDC(NDS)-0833, 2021). A site's number counts its element's sites in the structure's order.", "The gradients are those of the magnetic state, whose order, uneven filling of the orbitals or slight distortion can give a site a gradient or an asymmetry that the structure's symmetry forbids. Where it makes a site's atoms differ, the largest is given. An NQR line leaves out the hyperfine field of that order, which would split it.", "The remaining notes are on the crystal's structure and ground state.", "In our tests on five chlorides and bromides, the gap in r²SCAN with a U was up to 1.5 eV too narrow.", "r²SCAN+U+rVV10 can choose the wrong magnetic order, or give one to a crystal that really has none."], "caution": "Some of these results are doubtful; see the notes after them.", "values": {"sites": {"K": {"Vzz_1e21_V_per_m2": 1.28, "asymmetry": 0.99, "isotope": "39K", "quadrupole_coupling_size_MHz": 1.87, "highest_NQR_line_MHz": 1.08}, "Ag": {"Vzz_1e21_V_per_m2": -14.5, "asymmetry": 0.03}, "Fe": {"Vzz_1e21_V_per_m2": -1.25, "asymmetry": 0.41}, "Cl1": {"Vzz_1e21_V_per_m2": 10.9, "asymmetry": 0.77, "Vzz_axis": "along c", "isotope": "35Cl", "quadrupole_coupling_size_MHz": 21.6, "highest_NQR_line_MHz": 11.8}, "Cl2": {"Vzz_1e21_V_per_m2": 9.21, "asymmetry": 0.16, "Vzz_axis": "towards a neighbouring Fe", "isotope": "35Cl", "quadrupole_coupling_size_MHz": 18.2, "highest_NQR_line_MHz": 9.13}, "Cl3": {"Vzz_1e21_V_per_m2": 9.44, "asymmetry": 0.07, "Vzz_axis": "towards a neighbouring Fe", "isotope": "35Cl", "quadrupole_coupling_size_MHz": 18.7, "highest_NQR_line_MHz": 9.33}}}, "structure": {"cell": {"a": 8.962, "b": 12.059, "c": 8.653, "beta": 111.29}, "sites": [["K", "4e", 0, 0.3421, 0.25], ["Ag", "4a", 0, 0, 0], ["Fe", "4e", 0, 0.6726, 0.25], ["Cl", "4e", 0, 0.0896, 0.25], ["Cl", "8f", 0.1309, 0.2222, 0.6329], ["Cl", "8f", 0.1639, 0.4338, 0.9489]], "relaxed_in": "r²SCAN+U+rVV10 (U = 2.5 eV on Fe)", "starting_structure": "a calculated one from the Alexandria database"}, "ground_state": {"method": "r²SCAN+U+rVV10", "program": "dft", "energy_above_hull_meV_per_atom": 35, "magnetic_order": "antiferromagnetic"}, "notes_on_the_results": {"notes": ["By Löwdin's projections, Cl1's p orbital along the axis of Vzz holds 1.76 electrons, and the two across it 1.93 each on average; Cl2's p orbital along the axis of Vzz holds 1.76 electrons, and the two across it 1.91 each on average; Cl3's p orbital along the axis of Vzz holds 1.75 electrons, and the two across it 1.91 each on average. These counts move charge from anions to cations, so they compare only between sites with like neighbours, and to about 0.03 electron. In our tests an imbalance of under 0.2 electron followed the gradient poorly.", "Where the asymmetry is near 1, Vzz's sign and axis say little."]}, "run_times": {"this_property": ["r²SCAN+U+rVV10 single point with electric field gradients (32 atoms, 64 k-points, spin-polarised): 50 s on 16 vCPUs (AMD EPYC).", "r²SCAN+U+rVV10 single point (32 atoms, 64 k-points, spin-polarised): 68 s on 16 vCPUs (AMD EPYC).", "Together these used 31 vCPU-minutes."]}}